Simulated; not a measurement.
{"formula": "BaRh3GeB", "space_group": "Cmcm", "property": "orbital make-up of the electronic states", "method": {"name": "r²SCAN, with Löwdin's projections of the states", "program": "our DFT code", "known_error": "In our tests on 61 crystals, our DFT code and VASP agreed within 0.05 eV on a centre and 1 point on a share nine times in ten, but another choice of orbitals often changes a share by 10 to 60% of itself, and typically moves a centre by 0.1 eV, or by 0.3 for an early metal's d and 0.7 for a metal's p."}, "notes": ["Our DFT code projects the states on free atoms' orbitals, made orthogonal by Löwdin's method, and our own script averages over energy, so counts and shares are approximate.", "A shell's centre is the mean energy of the middle 80% of its filled states, over all its element's atoms, and its marks are the means around their 10% and 90% points. Its count includes its share of the bonds, so a formally empty shell has one too.", "Energies are from the Fermi level, and states are counted down to −12 eV, or −17 for Ba 5p, Ge 4s, Ge 4p and B 2p. A shell may have gaps between its marks, so its centre is a mean and needn't be a level. Weight in a distant band can pull a mark far out, and the centre too.", "Densities of states are of both spins, and are converged to about 5%, except beside narrow peaks and in dips. Those at the Fermi level are averaged over about 0.1 eV, so beside a steep edge they take in its tail.", "The rest of the states lies in shells that aren't named, such as most elements' outer s, or in no orbital, as between the atoms. Most metals' empty p shells aren't projected on, so their neighbours' counts and shares take in part of that weight.", "The empty d shell of Ba is projected on for the shares, and not for the counts.", "The d shell of Ba is wide enough to take in part of the neighbours' states, so its weight at the Fermi level can be too high.", "These states are calculated without spin–orbit coupling, which would split Ba 5p."], "values": {"filled_shells": {"Ba 5p": {"electrons_per_atom": 5.9, "centre_eV": -12.65, "lower_mark_eV": -13.0, "upper_mark_eV": -11.2}, "Rh 4d": {"electrons_per_atom": 8.5, "centre_eV": -2.25, "lower_mark_eV": -4.9, "upper_mark_eV": -0.7}, "Ge 4s": {"electrons_per_atom": 1.5, "centre_eV": -8.76, "lower_mark_eV": -9.8, "upper_mark_eV": -4.4}, "Ge 4p": {"electrons_per_atom": 2.8, "centre_eV": -3.09, "lower_mark_eV": -5.5, "upper_mark_eV": -0.9}, "B 2p": {"electrons_per_atom": 2.3, "centre_eV": -4.18, "lower_mark_eV": -5.4, "upper_mark_eV": -1.8}}, "states_at_the_fermi_level_per_eV_per_atom": 0.33, "mean_states_per_eV_per_atom_in_ranges_from_the_fermi_level": {"−1.5 to 0 eV": 1.23, "−0.3 to 0 eV": 0.52, "0 to 0.3 eV": 0.25, "0 to 1.5 eV": 0.33}, "shares_at_the_fermi_level_percent": {"Rh 4d": 56, "Ge 4p": 14, "B 2p": 8, "Ba 5d": 7, "Ge 4s": 1, "the rest": 13}, "states_at_the_fermi_level_per_eV_per_atom_of_its_element": {"Ba 5d": 0.14, "Rh 4d": 0.37, "Ge 4s": 0.029, "Ge 4p": 0.29, "B 2p": 0.16}}, "structure": {"cell": {"a": 5.901, "b": 12.459, "c": 5.839}, "sites": [["Ba", "4c", 0, 0.25, 0.25], ["Rh", "4c", 0, 0.6963, 0.25], ["Rh", "8e", 0.2595, 0, 0], ["Ge", "4c", 0, 0.8945, 0.25], ["B", "4c", 0, 0.5344, 0.25]], "relaxed_in": "r²SCAN", "starting_structure": "a calculated one from the Alexandria database"}, "ground_state": {"method": "r²SCAN", "program": "our DFT code", "energy_above_hull_meV_per_atom": 84, "magnetic_order": "none"}, "notes_on_the_results": {"notes": ["Within 1.5 eV of the Fermi level the density of states, per eV and atom and averaged over about 0.1 eV, is highest (1.99) at −1.30 eV. It stays above half of that from −1.58 to −0.48 eV, which reaches beyond those 1.5 eV. Within 1.5 eV of the Fermi level it is lowest (0.14) at +0.65 eV."]}, "run_times": {"this_property": ["Our DFT code, r²SCAN single point with density of states, 2 runs (12 atoms, 294 k-points, 1,859-point k-mesh for the density of states): 39 to 50 s each on 16 vCPUs (Intel Xeon).", "Of these, the runs added for the analysis of the shells (methods run: r²SCAN) used 10 vCPU-minutes.", "Of these, the runs added for the analysis of the Fermi level (methods run: r²SCAN) used 13 vCPU-minutes.", "A calculation may also rest on runs that weren't added for it."]}}